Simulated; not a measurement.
{"formula": "Ac2ScInO6", "space_group": "P2_1/c", "property": "Bader charges", "method": {"name": "r²SCAN, with Bader's analysis of the density", "program": "our DFT code", "known_error": "In our tests on over 100 crystals, our DFT code's and VASP's mean charges of an element differed by 0.01 e in the median, and by about 0.3 e at most, in perchlorates, where our DFT code's match a calculation with all the electrons."}, "notes": ["A Bader charge is not an oxidation state: in a salt it's usually smaller, and in an alloy it also counts how the atoms share the space.", "Our own script averages the atoms' charges, and gives any maximum of the density on a bond between two like atoms of a non-metal or metalloid to those atoms.", "The values leave out spin–orbit coupling.", "The remaining notes are on the crystal's structure and ground state.", "The gap in r²SCAN is typically 20 to 30% too narrow, by our tests."], "values": {"mean_charges_e": {"Sc": 2.07, "In": 1.92, "Ac": 2.27, "O": -1.42}, "mean_basin_volumes_Å3": {"Sc": 8.1, "In": 11.2, "Ac": 21.0, "O": 13.6}}, "structure": {"cell": {"a": 5.842, "b": 5.912, "c": 10.135, "beta": 125.13}, "sites": [["Sc", "2a", 0, 0, 0], ["In", "2d", 0.5, 0, 0.5], ["Ac", "4e", 0.2414, 0.0377, 0.7502], ["O", "4e", 0.1593, 0.2144, 0.4529], ["O", "4e", 0.2403, 0.7066, 0.4546], ["O", "4e", 0.3317, 0.0256, 0.2459]], "relaxed_in": "r²SCAN", "starting_structure": "a calculated one from the Alexandria database"}, "ground_state": {"method": "r²SCAN", "program": "our DFT code", "energy_above_hull_meV_per_atom": 0, "magnetic_order": "none"}, "run_times": {"this_property": ["Our DFT code, r²SCAN single point with Bader charges (20 atoms, 150 k-points): 10 s on 16 vCPUs (AMD EPYC)."]}}